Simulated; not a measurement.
{"property": "adsorption energy", "adsorbate": "H2O2", "adsorbate_name": "hydrogen peroxide", "adsorbate_formula": "H2O2", "surface": "bare monoclinic HfO₂(001)", "series": ["Adsorption of oxidants on bare monoclinic HfO₂(001), changing the oxidant", "Adsorption of H2O2 on monoclinic HfO₂(001), changing how the surface is ended"], "definition": "The energy of the slab with one adsorbate, less those of the relaxed clean slab and the free adsorbate, so that a negative one means binding. It has no zero-point, thermal or spin–orbit term.", "method": "Plane-wave PAW DFT, with a dipole correction and Gaussian smearing of 0.01 eV, extrapolated to none. r²SCAN+rVV10 relaxed the slabs at a cutoff of 570 eV with the Γ point. rev-vdW-DF2, RPBE-D3, HSE06-D3 and ωB97M-V are self-consistent single points on those structures, at 510 eV (570 for ωB97M-V). D3 is the dftd3 library's, with zero damping for RPBE and Becke–Johnson damping for HSE06. The free adsorbate is in a box, at Γ. The DFT code's cutoffs are the middle of a smooth edge, and its single points have its search for lower electronic states. The slab's runs have no spin, and that with the adsorbate was tested for a magnetic state.", "slab": "The slab was cut from the bulk crystal, with 4 trilayers, of which the lowest is held. Its back is bare and relaxed. Its cell has 64 O and 32 Hf, and one adsorbate on one side, which is 0.95 per nm².", "search": "The learned potential PET-MAD with D3 proposed poses from 80 starts and 48 further moves, and a second search proposed other sites for a product. DFT took a few steps in 17 trials, and went on to relax 5. The search was for the whole molecule, and didn't look for its reactions, whose products may lie much lower. Starts were put in contact, so a barrier may lie between the gas and a structure here.", "known_errors": "Against 25 measured energies of small molecules on bare MgO, TiO₂ and ZnO, r²SCAN+rVV10 passed our check. It missed them by 0.12 eV on average (20% of their mean), always binding too strongly, and changes between like cases by 0.08 eV (23%). The other methods' errors in the energies were 9% in rev-vdW-DF2, 17% in RPBE-D3, 24% in HSE06-D3 and 19% in ωB97M-V. In 76 adsorptions of molecules on silicon and, less often, its oxide and nitride, mostly weak ones, the mean differences from our values corrected to CCSD(T) were 8% (0.05 eV) for r²SCAN+rVV10, 10% for rev-vdW-DF2, 12% for ωB97M-V, 15% for RPBE-D3 and 17% for HSE06-D3. In 70 random cases, two searches that were at least as thorough as this one differed by over 0.05 eV in five (by up to 1.2 eV, or about 50%), and in a sixth only one of them found a minimum with the molecule whole. So a lower structure is missed in a few per cent or more. In 25 cases, 1.3 to 2 times the area moved the energy by 0.02 eV on average (1%), and 0.19 at most. In 27 cases on nine crystalline faces, a slab half as thick again moved it by 0.01 eV on average (1%) and 0.08 at most, but on rutile TiO₂(110) the thickness moved it by up to 0.3 eV (12%).", "notes": ["The energies here count from a higher, metastable form."], "adsorption_energy_eV": {"r²SCAN+rVV10": -1.8, "rev-vdW-DF2": -1.52, "RPBE-D3": -1.25, "HSE06-D3": -1.77, "ωB97M-V": -1.69}, "agreement": "The 5 functionals agree on the sign. They span 0.55 eV, or 31% of r²SCAN+rVV10's value.", "lower_product_from_another_start": {"about": "So in r²SCAN+rVV10 the whole adsorbate is at best metastable. The barrier to this wasn't calculated and may be high, and other products may lie lower.", "binding": "It is split into HO2 (bonded to the surface's Hf) and H (bonded to the surface's O). Within the adsorbate 1 O–H bond opened. Within the slab 1 Hf–O bond opened and 1 Hf–O bond formed.", "energy_from_the_same_zero_eV": {"r²SCAN+rVV10": -3.33, "rev-vdW-DF2": -2.89, "RPBE-D3": -2.45, "HSE06-D3": -3.19, "ωB97M-V": -3.24}}, "in_r²SCAN+rVV10": {"geometry": {"about": "A bond here is a distance within 0.4 Å of the sum of two covalent radii, or 0.3 Å with H.", "binding": "1 of its O is bonded to 1 Hf of the surface. It donates 1 hydrogen bond. Within the slab 1 Hf–O bond opened and 1 Hf–O bond formed.", "bonds_to_the_surface": {"adsorbate O (which had bonds to 1 H and 1 O) to surface Hf (which had bonds to 5 O)": {"ang": [2.19], "bond_index_ICOBI": [0.41]}}, "hydrogen_bonds_ang": [{"adsorbate O–H···O": 1.47}], "height_of_its_lowest_O_over_the_outermost_O_ang": 1.16, "its_most_changed_bonds_free_and_adsorbed_ang": {"O–H": [[0.966, 1.045], [0.965, 0.966]], "O–O": [[1.451, 1.446]]}, "angles_free_and_adsorbed_deg": {"at its bonded O": [[100.2], [104.9]]}, "largest_move_in_the_slab_but_for_H_ang": {"O": 1.82}, "shortest_distance_to_its_periodic_images_ang": 8.41}, "parts_of_the_energy_eV": {"straining_the_slab": 0.33, "straining_the_adsorbate": 0.16, "joining_the_two_in_those_shapes": -2.29}, "rVV10's_term_within_the_whole_eV": -0.18, "bader_charges_e": {"net_on_the_adsorbate's_atoms": -0.01, "at_its_closest_bonds_before_and_after": {"adsorbate O (which had bonds to 1 H and 1 O)": [-0.57, -0.75], "surface Hf (which had bonds to 5 O)": [2.65, 2.63]}}, "dipole_of_the_free_adsorbate_debye": 1.75, "shift_of_the_vacuum_level_on_adsorption_eV": -0.25, "vibrations": {"about": "Harmonic and unscaled. The slab is fixed. Modes against the surface are rough, and those under 100 cm⁻¹ aren't listed.", "free_per_cm": [3758, 3757, 1439, 1333, 942, 377], "adsorbed_per_cm": [3759, 2372, 1572, 1279, 1016, 933, 359, 291, 246, 158, 107], "change_of_zero_point_energy_on_adsorption_eV": 0.03}, "other_relaxed_structures": [{"binding": "1 of its O is bonded to 2 Hf of the surface. It donates 1 hydrogen bond.", "closest_bonds": ["adsorbate O (which had bonds to 1 H and 1 O) to surface Hf (which had bonds to 5 O), 2.35 Å", "adsorbate O (which had bonds to 1 H and 1 O) to surface Hf (which had bonds to 6 O), 2.46 Å"], "energy_from_the_same_zero_eV": -1.74}], "structure": {"about": "In Å, from the slab's nearest atom, with z along the outward normal.", "cell_ang": [[10.179, 0.0, 0.0], [0.0, 10.368, 0.0], [0.0, 0.0, 27.0]], "adsorbate": ["O -2.89 0.89 1.11", "O -2.03 -0.23 1.41", "H -3.07 1.30 1.96", "H -1.14 0.02 0.92"], "nearest_atoms_of_the_slab": ["O 0.00 0.00 0.00", "Hf -3.65 1.53 -0.85", "Hf -0.23 -1.57 -1.18", "O -4.78 2.72 0.11", "O -2.18 2.58 -1.54", "O 0.50 2.77 0.04", "O -4.12 -0.20 -1.81", "Hf 1.51 1.19 -0.77", "O -2.05 -2.48 -1.46", "O 0.65 -2.94 -0.01", "O -1.35 -0.49 -2.81", "O -4.64 -2.65 0.04"]}}, "orbital_levels_from_the_vacuum_eV": {"about": "A thin slab's edges differ from a thick crystal's, and may be those of either face. An empty level within 1.2 eV of the vacuum is left out.", "r²SCAN+rVV10": {"clean_slab_over_the_whole_zone": {"highest_filled": -7.39, "lowest_empty": -3.16}, "free_adsorbate": {"highest_filled": -6.84}, "with_the_adsorbate_on_the_mesh": {"highest_filled": -7.07, "lowest_empty": -2.9, "shares_of_those_on_the_adsorbate": [0.0, 0.0]}}, "HSE06": {"clean_slab_over_the_whole_zone": {"highest_filled": -8.09, "lowest_empty": -2.76}, "free_adsorbate": {"highest_filled": -7.98}, "with_the_adsorbate_on_the_mesh": {"highest_filled": -7.79, "lowest_empty": -2.53, "shares_of_those_on_the_adsorbate": [0.0, 0.0]}}}, "runs_below": "They are those on the slab with its adsorbate, and any that ran out of memory. The references' had like inputs, and are left out with their warnings. The first steps were stopped after six on purpose, which the DFT code can call a failure.", "run_times": ["search for poses with the learned potential PET-MAD-S 1.6.0 and D3 (100 atoms): 861 s on 16 vCPUs (Intel Xeon).", "r²SCAN+rVV10 first steps from several poses in the DFT code, 5 runs (100 atoms): 338 to 777 s each on 8 vCPUs (AMD EPYC, Intel Xeon).", "r²SCAN+rVV10 relaxation, 4 runs (100 atoms): 122 to 328 s each on 8 vCPUs (AMD EPYC, Intel Xeon).", "relaxations with a learned potential, and not DFT (100 atoms): 24 s on one shared H100.", "r²SCAN+rVV10 forces at displaced structures, for vibrations, in the DFT code (100 atoms): 1,247 s on 8 vCPUs (Intel Xeon).", "r²SCAN+rVV10 single point, 3 runs (100 atoms): 140 to 269 s each on 8 vCPUs (AMD EPYC, Intel Xeon).", "rev-vdW-DF2 and RPBE single points, 2 runs (100 atoms): 39 to 41 s each on 8 vCPUs (AMD EPYC).", "HSE06 single point, 2 runs (100 atoms): 502 to 864 s each on 8 vCPUs (AMD EPYC, Intel Xeon).", "ωB97M-V single point, 2 runs (100 atoms): 3,455 to 4,706 s each on 8 vCPUs (Intel Xeon)."]}